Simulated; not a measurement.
{"material": "amorphous SiO₂/largely crystalline HfO₂ with an oxide layer of 50% Nb and 50% Ti", "family": "dipole layers between amorphous silica and largely crystalline hafnia", "design": {"dopant": "Nb", "codopant": "Ti", "share": 50}, "added_cations_1e14_per_cm2": {"Nb": 3.63, "Ti": 3.63}, "method": "Learned potentials made this structure. NEP89 quenched the two films, and PET-MAD relaxed them, and then, with every mass set to 25 u, melted the middle of the stack at 5000 K, held it at 3200 K for 4.5 ps, cooled it to 1400 K in 9 ps and then to 100 K, and relaxed it. r²SCAN at 500 eV (PAW, Γ point, dipole correction) then relaxed it for up to 12 steps, towards 0.12 eV/Å. Atoms tagged 0 stayed where the potentials put them, and those tagged 2 moved as one body. The undoped stacks' and crystalline oxides' values were calculated beforehand in the DFT code, with the same PAW files. A threshold shift is the vacuum step of a blank, which is the same stack with a layer of HfO₂, less this stack's.", "check_against_measurements": "This method missed its check: for six elements, differences between mean shifts were 0.32 V off, where 0.25 was allowed and predicting no change gives 0.44. That supports a large change's direction, and not its size. The other quantities are unchecked. No measured shift was compared for Nb. Measured with Ti alone, in other stacks: about +0.25 V for 1 nm of its oxide (Maeng et al., Applied Physics Letters 96, 082905, 2010).", "limits": "There is no silicon channel, gate metal or fixed charge, and the layer was put at the interface by hand. The potentials have no explicit long-range electrostatics. PET-MAD's energies favour large dipoles more than r²SCAN's do, so it probably exaggerates differences between layers. The slab's free faces can set its gap. The melt's height is fixed by an assumed volume for each oxide, which the added thickness mostly repeats.", "note": "This is one small glass. Its step scatters from glass to glass by 0.6 to 1.2 V, depending on the layer, so only the mean of many is a prediction. A state's shares are as the DFT code divides it among the atoms, and another division would give other shares.", "zero_of_the_shifts": "The blank only adds HfO₂ to HfO₂, which should shift nothing, yet its vacuum step lies 0.26 ± 0.05 V from that of the stack with no layer, for an unknown cause. So the zero of these shifts is unsure by about that much, and those from the blank were mostly more negative than the measured ones. This layer's mean shift is negative from the blank and positive from the stack with no layer, so the calculation doesn't show which way it moves a threshold.", "threshold_shift_of_all_cells_V": {"mean": -0.101, "standard_error": 0.06, "cells": 127, "mean_from_the_stack_with_no_layer": 0.162}, "r2SCAN": {"vacuum_step_hafnia_less_silica_eV": -2.067, "slab_gap_eV": 3.318, "highest_filled_state_shares": {"O": 0.95, "Si": 0.0, "Hf": 0.03, "Ti": 0.02, "Nb": 0.01}, "lowest_empty_state_shares": {"O": 0.33, "Si": 0.0, "Hf": 0.09, "Ti": 0.01, "Nb": 0.58}, "threshold_shift_V": 0.896, "largest_force_left_eV_per_angstrom": 0.522, "dopants": {"Nb": {"effective_coordination_number": 4.86, "oxygen_bond_angstrom": 1.942, "share_of_its_oxygens_on_Si": 0.18, "share_of_its_oxygens_on_Hf": 0.59}, "Ti": {"effective_coordination_number": 4.15, "oxygen_bond_angstrom": 1.86, "share_of_its_oxygens_on_Si": 0.18, "share_of_its_oxygens_on_Hf": 0.53}}, "Si_O_Si_bridges": 44, "oxygens_on_one_Si": 8, "O_O_bonds": 0}, "structure_from_the_learned_potentials": {"cell_angstrom": [10.5, 10.5, 29.0], "elements": "O O O O O Si Si O O O O O O O Si O O Si O O O Si Si Si Si O O Si O O O Si O Si O O O O O O O Si O O O Si O Si O O Si Si O O Si O Si O O Si Si O O O Si O Si O O Si O Si Hf Hf Hf Hf Hf O O O O Hf O O Hf O Hf Hf Hf O O O O Hf O Hf O O O O O O O O O O O O O O O Hf Hf O Hf O Hf O O O Hf O Hf O O O O Hf O Hf O Hf Hf Hf O O O O O O O O O Hf Ti O O O O Ti Nb O Ti O O Nb O Nb O Nb O O O O O O O O Ti O", "tags": "11101111001111100001111010001011000001101101100001000001001011000110000121212121212221212211122211122221221121121221221211112211111121221221221111111111111111111111111111", "positions_angstrom": [[2.243, 8.333, 12.69], [2.437, 7.395, 10.256], [2.389, 4.54, 9.877], [6.349, 4.383, 5.698], [6.927, 9.02, 9.14], [2.056, 6.975, 11.782], [9.655, 5.722, 11.95], [2.994, 5.823, 12.406], [3.03, 7.819, 6.05], [0.044, 4.913, 8.429], [10.204, 0.332, 9.813], [7.762, 3.109, 12.431], [7.695, 10.057, 11.516], [6.249, 5.063, 11.451], [3.038, 9.688, 12.197], [4.617, 9.996, 6.219], [5.6, 1.878, 5.704], [1.66, 4.864, 8.485], [2.139, 3.711, 7.453], [0.489, 6.586, 11.752], [8.702, 5.651, 10.614], [6.352, 3.451, 11.729], [2.49, 8.778, 9.407], [7.954, 4.515, 5.963], [7.143, 6.126, 10.657], [3.749, 8.804, 8.399], [10.024, 2.492, 7.384], [2.183, 3.877, 5.832], [6.171, 2.731, 10.251], [4.959, 3.397, 7.778], [2.63, 0.403, 13.158], [9.308, 2.926, 12.874], [3.728, 3.622, 5.402], [8.817, 10.15, 6.099], [9.662, 0.844, 5.367], [1.021, 2.878, 5.236], [1.15, 9.013, 8.397], [2.766, 3.161, 12.031], [6.513, 6.382, 9.185], [2.187, 6.271, 7.89], [10.132, 4.246, 12.367], [2.586, 3.016, 10.452], [5.723, 0.973, 8.177], [9.357, 8.52, 9.874], [2.665, 9.898, 10.598], [6.803, 7.678, 8.249], [1.872, 5.429, 5.423], [10.202, 9.527, 8.881], [5.679, 7.827, 7.08], [4.66, 9.42, 12.346], [5.149, 3.364, 6.15], [10.038, 2.383, 5.756], [9.385, 9.998, 7.6], [8.171, 4.303, 7.578], [5.798, 0.552, 6.595], [3.754, 2.174, 9.713], [9.48, 3.697, 8.326], [8.848, 3.365, 5.216], [9.907, 1.702, 11.994], [4.233, 8.568, 6.885], [7.874, 8.867, 10.457], [9.232, 2.905, 9.724], [7.244, 10.468, 6.215], [8.555, 5.945, 5.446], [9.135, 7.288, 6.165], [1.222, 2.282, 10.101], [5.196, 2.315, 8.992], [8.223, 7.359, 7.524], [0.26, 7.228, 6.343], [1.817, 6.752, 6.378], [8.934, 8.699, 5.364], [10.234, 1.8, 10.417], [0.819, 1.27, 23.347], [4.833, 4.793, 19.64], [3.414, 3.02, 22.263], [10.283, 8.346, 19.441], [8.662, 6.52, 22.239], [3.636, 2.987, 20.085], [2.297, 4.769, 21.967], [1.502, 2.265, 16.305], [7.542, 4.771, 21.955], [0.75, 8.828, 15.813], [4.784, 3.024, 23.736], [7.227, 10.014, 23.773], [6.079, 1.268, 23.359], [0.849, 10.038, 19.843], [3.415, 6.522, 22.26], [7.483, 2.936, 18.572], [8.66, 10.02, 22.238], [1.971, 3.018, 23.784], [8.679, 4.629, 18.147], [3.68, 6.542, 20.072], [0.976, 6.58, 19.124], [6.079, 4.77, 23.356], [10.029, 3.02, 23.714], [0.823, 4.767, 23.349], [0.89, 2.755, 19.52], [2.643, 9.879, 15.867], [4.402, 6.312, 17.027], [4.824, 1.276, 21.777], [4.824, 8.27, 21.776], [7.228, 6.52, 23.77], [1.97, 6.52, 23.776], [9.562, 8.192, 15.075], [7.543, 8.269, 21.952], [10.071, 1.273, 21.758], [8.271, 8.327, 18.267], [8.89, 3.03, 20.087], [10.072, 8.274, 21.759], [5.049, 0.58, 15.664], [3.82, 10.064, 20.154], [6.08, 8.267, 23.354], [0.229, 4.013, 15.6], [7.227, 3.021, 23.772], [0.823, 8.271, 23.347], [9.62, 2.796, 14.449], [3.412, 10.023, 22.259], [4.783, 10.023, 23.731], [6.243, 1.184, 18.197], [1.968, 10.021, 23.78], [4.204, 10.164, 17.083], [6.326, 10.008, 20.164], [4.85, 1.331, 19.748], [3.289, 8.38, 18.198], [10.03, 6.521, 23.714], [4.783, 6.522, 23.736], [0.207, 8.978, 17.616], [4.805, 8.303, 19.687], [6.145, 3.044, 20.002], [2.242, 2.928, 18.08], [3.533, 1.275, 18.081], [10.262, 4.769, 19.421], [8.66, 3.021, 22.24], [10.223, 1.101, 19.732], [2.296, 1.272, 21.964], [10.071, 4.768, 21.761], [1.78, 4.498, 14.506], [2.298, 8.274, 21.966], [4.822, 4.775, 21.776], [1.762, 7.03, 16.293], [10.027, 10.026, 23.713], [7.543, 1.269, 21.961], [9.019, 6.448, 19.931], [7.58, 6.374, 18.291], [8.437, 6.881, 14.786], [6.49, 0.82, 13.681], [8.701, 1.14, 18.274], [6.071, 3.324, 15.782], [3.534, 2.508, 14.628], [5.587, 5.195, 16.113], [7.415, 10.069, 18.69], [7.178, 7.638, 11.307], [5.358, 2.108, 14.637], [3.214, 4.666, 18.303], [5.245, 3.145, 12.879], [6.457, 9.652, 12.969], [0.723, 4.376, 17.599], [3.337, 4.256, 13.497], [7.072, 6.338, 16.206], [2.654, 6.627, 17.819], [6.165, 4.602, 18.042], [8.858, 9.944, 20.112], [9.506, 5.542, 15.48], [5.763, 9.075, 17.918], [6.996, 8.388, 14.138], [6.146, 6.639, 19.614], [8.682, 6.344, 13.077], [0.513, 0.133, 14.868], [2.074, 0.903, 14.879], [4.637, 5.208, 14.575]]}, "structure_after_r2SCAN": {"cell_angstrom": [10.5, 10.5, 29.0], "elements": "O O O O O Si Si O O O O O O O Si O O Si O O O Si Si Si Si O O Si O O O Si O Si O O O O O O O Si O O O Si O Si O O Si Si O O Si O Si O O Si Si O O O Si O Si O O Si O Si Hf Hf Hf Hf Hf O O O O Hf O O Hf O Hf Hf Hf O O O O Hf O Hf O O O O O O O O O O O O O O O Hf Hf O Hf O Hf O O O Hf O Hf O O O O Hf O Hf O Hf Hf Hf O O O O O O O O O Hf Ti O O O O Ti Nb O Ti O O Nb O Nb O Nb O O O O O O O O Ti O", "tags": "11101111001111100001111010001011000001101101100001000001001011000110000121212121212221212211122211122221221121121221221211112211111121221221221111111111111111111111111111", "positions_angstrom": [[2.195, 8.438, 12.719], [2.403, 7.439, 10.28], [2.39, 4.538, 9.87], [6.349, 4.383, 5.698], [6.903, 9.01, 9.149], [2.013, 7.054, 11.805], [9.669, 5.7, 11.826], [2.95, 5.9, 12.414], [3.03, 7.819, 6.05], [0.044, 4.913, 8.429], [10.218, 0.323, 9.823], [7.816, 3.253, 12.293], [7.547, 10.076, 11.501], [6.205, 5.082, 11.379], [3.023, 9.802, 12.168], [4.617, 9.996, 6.219], [5.6, 1.878, 5.704], [1.66, 4.864, 8.485], [2.139, 3.711, 7.453], [0.439, 6.676, 11.773], [8.71, 5.635, 10.504], [6.375, 3.483, 11.64], [2.488, 8.8, 9.398], [7.954, 4.515, 5.963], [7.151, 6.123, 10.611], [3.749, 8.804, 8.399], [10.024, 2.492, 7.384], [2.183, 3.877, 5.832], [6.203, 2.734, 10.194], [4.959, 3.397, 7.778], [2.494, 0.569, 12.984], [9.329, 3.022, 12.776], [3.728, 3.622, 5.402], [8.817, 10.15, 6.099], [9.662, 0.844, 5.367], [1.021, 2.878, 5.236], [1.15, 9.013, 8.397], [2.775, 3.182, 11.996], [6.491, 6.378, 9.159], [2.187, 6.271, 7.89], [10.247, 4.238, 12.167], [2.587, 3.012, 10.418], [5.723, 0.973, 8.177], [9.335, 8.554, 9.891], [2.691, 9.93, 10.567], [6.803, 7.678, 8.249], [1.872, 5.429, 5.423], [10.202, 9.527, 8.881], [5.679, 7.827, 7.08], [4.627, 9.594, 12.414], [5.149, 3.364, 6.15], [10.038, 2.383, 5.756], [9.385, 9.998, 7.6], [8.171, 4.303, 7.578], [5.798, 0.552, 6.595], [3.769, 2.172, 9.718], [9.48, 3.697, 8.326], [8.848, 3.365, 5.216], [9.913, 1.721, 12.005], [4.233, 8.568, 6.885], [7.842, 8.875, 10.475], [9.242, 2.888, 9.715], [7.244, 10.468, 6.215], [8.555, 5.945, 5.446], [9.135, 7.288, 6.165], [1.233, 2.259, 10.096], [5.2, 2.31, 8.973], [8.223, 7.359, 7.524], [0.26, 7.228, 6.343], [1.817, 6.752, 6.378], [8.934, 8.699, 5.364], [10.242, 1.79, 10.415], [0.91, 1.255, 22.776], [5.052, 4.824, 19.094], [3.505, 3.005, 21.691], [10.43, 8.418, 18.844], [8.753, 6.505, 21.667], [3.71, 2.98, 19.537], [2.388, 4.754, 21.395], [1.315, 2.377, 16.072], [7.633, 4.756, 21.383], [0.87, 8.708, 15.185], [4.876, 3.009, 23.164], [7.318, 9.999, 23.201], [6.17, 1.253, 22.787], [0.948, 10.129, 19.061], [3.506, 6.507, 21.688], [7.548, 2.891, 17.84], [8.751, 10.005, 21.666], [2.062, 3.002, 23.212], [9.046, 4.5, 17.443], [3.773, 6.462, 19.499], [1.099, 6.677, 18.761], [6.17, 4.755, 22.784], [10.12, 3.004, 23.142], [0.914, 4.752, 22.777], [0.986, 2.816, 18.989], [2.565, 9.946, 15.505], [4.672, 6.481, 16.775], [4.915, 1.261, 21.205], [4.915, 8.255, 21.204], [7.319, 6.505, 23.198], [2.06, 6.505, 23.204], [9.797, 8.306, 14.078], [7.634, 8.254, 21.38], [10.162, 1.258, 21.186], [8.372, 8.337, 17.763], [8.941, 3.025, 19.508], [10.163, 8.259, 21.188], [5.083, 0.34, 15.065], [3.941, 10.048, 19.577], [6.172, 8.252, 22.782], [0.15, 4.306, 15.507], [7.318, 3.006, 23.2], [0.914, 8.256, 22.775], [9.539, 3.082, 14.369], [3.503, 10.008, 21.687], [4.874, 10.008, 23.159], [6.343, 1.133, 17.617], [2.059, 10.006, 23.208], [4.209, 10.068, 16.605], [6.465, 10.061, 19.646], [4.971, 1.312, 19.176], [3.324, 8.348, 17.714], [10.121, 6.506, 23.142], [4.874, 6.506, 23.164], [0.226, 8.709, 16.954], [4.895, 8.242, 19.096], [6.226, 3.014, 19.329], [2.451, 2.951, 17.63], [3.677, 1.279, 17.507], [10.409, 4.754, 18.976], [8.751, 3.006, 21.668], [10.28, 1.171, 19.122], [2.387, 1.257, 21.392], [10.162, 4.753, 21.19], [1.737, 4.515, 14.397], [2.389, 8.259, 21.394], [4.913, 4.76, 21.204], [2.024, 6.982, 15.82], [10.118, 10.011, 23.141], [7.634, 1.254, 21.389], [9.122, 6.364, 19.401], [7.809, 6.371, 17.791], [8.563, 7.109, 14.444], [6.831, 1.127, 13.569], [8.799, 1.122, 17.671], [6.289, 3.217, 15.707], [3.614, 2.616, 14.642], [5.684, 5.305, 15.85], [7.51, 10.065, 18.151], [7.237, 7.598, 11.301], [5.446, 2.148, 14.486], [3.639, 4.569, 17.582], [5.265, 3.119, 12.778], [6.432, 9.92, 13.073], [1.198, 4.68, 17.317], [3.312, 4.27, 13.429], [7.197, 6.383, 15.781], [2.696, 6.507, 17.407], [6.501, 4.722, 17.632], [8.987, 9.981, 19.557], [9.781, 6.077, 15.421], [5.847, 9.079, 17.416], [7.137, 8.618, 14.107], [6.317, 6.669, 19.123], [8.61, 6.089, 12.992], [0.373, 0.156, 14.662], [1.849, 1.013, 14.679], [4.745, 5.202, 14.345]]}, "run_times": ["melt and quench of 2 cells with the learned potential PET-MAD, 64 runs (170 atoms): 3,146 to 6,176 s each on 4 vCPUs (AMD EPYC, Intel Xeon).", "r²SCAN relaxation, 128 runs (170 atoms): 121 to 944 s each on 16 vCPUs (AMD EPYC, Intel Xeon).", "HSE06 single point, 4 runs (170 atoms): 525 to 1,645 s each on 16 vCPUs (AMD EPYC, Intel Xeon)."]}